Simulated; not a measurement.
{"formula": "ScMoMn", "space_group": "Imma", "property": "a calculation that gave no result", "of": {"calculation": "magnetocrystalline anisotropy", "settings": {"functional": "r2SCAN", "self-consistent": false}}, "method": {"name": "magnetocrystalline anisotropy, for the crystal as relaxed in r²SCAN", "program": "dft"}, "notes": ["The remaining notes are on the crystal's structure and ground state.", "r²SCAN can give a metal moments that are too large, or that the real one lacks, and can choose the wrong order."], "structure": {"cell": {"a": 5.336, "b": 5.072, "c": 7.507}, "sites": [["Sc", "4e", 0, 0.25, 0.625], ["Mo", "4a", 0, 0, 0], ["Mn", "4c", 0.25, 0.25, 0.25]], "relaxed_in": "r²SCAN", "starting_structure": "a calculated one from the Alexandria database"}, "ground_state": {"method": "r²SCAN", "program": "dft", "energy_above_hull_meV_per_atom": 51, "magnetic_order": "antiferromagnetic"}, "notes_on_the_results": {"notes": ["The anisotropy is not settled, since the spins' response to spin–orbit coupling comes out unstable. An unstable response may be the method's fault, or the calculated collinear order may be no minimum."]}, "run_times": {"this_calculation": ["r²SCAN single point with force-theorem magnetic anisotropy, stopped by an error, 3 runs (12 atoms, 192 k-points, spin-polarised): 40 to 81 s each on 16 vCPUs, summing to 3.0 min."]}}